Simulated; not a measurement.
{"formula": "CaV2B6", "space_group": "Immm", "property": "orbital make-up of the electronic states", "method": {"name": "r²SCAN, with Löwdin's projections of the states", "program": "our DFT code", "known_error": "In our tests on 61 crystals, our DFT code and VASP agreed within 0.05 eV on a centre and 1 point on a share nine times in ten, but another choice of orbitals often changes a share by 10 to 60% of itself, and typically moves a centre by 0.1 eV, or by 0.3 for an early metal's d and 0.7 for a metal's p."}, "notes": ["Our DFT code projects the states on free atoms' orbitals, made orthogonal by Löwdin's method, and our own script averages over energy, so counts and shares are approximate.", "A shell's centre is the mean energy of the middle 80% of its filled states, over all its element's atoms, and its marks are the means around their 10% and 90% points. Its count includes its share of the bonds, so a formally empty shell has one too.", "Energies are from the Fermi level, and states are counted down to −17 eV. A shell may have gaps between its marks, so its centre is a mean and needn't be a level. Weight in a distant band can pull a mark far out, and the centre too.", "Densities of states are of both spins, and are converged to about 5%, except beside narrow peaks and in dips. Those at the Fermi level are averaged over about 0.1 eV, so beside a steep edge they take in its tail.", "The rest of the states lies in shells that aren't named, such as most elements' outer s, or in no orbital, as between the atoms. Most metals' empty p shells aren't projected on, so their neighbours' counts and shares take in part of that weight.", "The empty d shell of Ca is projected on for the shares, and not for the counts.", "The d shell of Ca is wide enough to take in part of the neighbours' states, so its weight at the Fermi level can be too high."], "structure": {"cell": {"a": 3.088, "b": 6.795, "c": 8.278}, "sites": [["Ca", "2a", 0, 0, 0], ["V", "4j", 0.5, 0, 0.3428], ["B", "4h", 0, 0.1342, 0.5], ["B", "8l", 0, 0.2331, 0.3008]], "relaxed_in": "r²SCAN", "starting_structure": "a calculated one from the Alexandria database"}, "values": {"filled_shells": {"V 3d": {"electrons_per_atom": 3.9, "centre_eV": -2.84, "lower_mark_eV": -7.2, "upper_mark_eV": -0.6}, "B 2p": {"electrons_per_atom": 2.6, "centre_eV": -4.6, "lower_mark_eV": -9.4, "upper_mark_eV": -1.8}}, "states_at_the_fermi_level_per_eV_per_atom": 0.32, "mean_states_per_eV_per_atom_in_ranges_from_the_fermi_level": {"−1.5 to 0 eV": 0.24, "−0.3 to 0 eV": 0.29, "0 to 0.3 eV": 0.3, "0 to 1.5 eV": 0.37}, "shares_at_the_fermi_level_percent": {"V 3d": 64, "B 2p": 22, "Ca 3d": 8, "the rest": 6}, "states_at_the_fermi_level_per_eV_per_atom_of_its_element": {"Ca 3d": 0.23, "V 3d": 0.93, "B 2p": 0.1}}, "ground_state": {"method": "r²SCAN", "program": "our DFT code", "energy_above_hull_meV_per_atom": 52, "magnetic_order": "none"}, "notes_on_the_results": {"notes": ["Within 1.5 eV of the Fermi level the density of states, per eV and atom and averaged over about 0.1 eV, is highest (0.44) at +1.00 eV. Within 1.5 eV of the Fermi level it is lowest (0.17) at −0.55 eV."]}, "run_times": {"this_property": ["Our DFT code, r²SCAN single point with density of states, 2 runs (9 atoms, 13×13×13 k-mesh, 23×23×23 k-mesh for the density of states): 30 to 37 s each on 16 vCPUs (AMD EPYC).", "Of these, the runs added for the analysis of the shells (methods run: r²SCAN) used 8.0 vCPU-minutes.", "Of these, the runs added for the analysis of the Fermi level (methods run: r²SCAN) used 9.9 vCPU-minutes.", "A calculation may also rest on runs that weren't added for it."]}}